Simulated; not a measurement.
{"formula": "Zr5AgIn4", "space_group": "P4/mmm", "property": "relaxed structure and formation energy", "method": {"name": "r²SCAN", "program": "dft", "known_error": "On alloys and other crystals with few anions or none in our tests, it missed measured formation enthalpies by 0.05 eV per atom and volumes by 1.5% on average. Its competing phases and elements may have used any of our builds. Put on one zero, their energies agreed within 0.13 meV per atom in nine of ten, but about one magnetic run in fifty ended in another state."}, "notes": ["A learned potential took the relaxation's first steps, and DFT finished it. No distortion of lower symmetry was looked for, except any that an order of spins or orbitals brings, so the crystal may be unstable against one.", "The hull is built from a list of measured and predicted phases of these elements, in the same method. Most of those were relaxed by a learned potential and then loosely by DFT, which in a few left the potential's cell as it was.", "In our tests the cohesive energies of 22 transition metals missed by 0.4 eV per atom on average, and a compound carries its elements' errors in proportion.", "The states at the Fermi level are averaged over about 0.1 eV.", "A label such as Zr1 counts that element's sites, in the structure's order.", "The formation energy is relative to ω-Zr (lower in r²SCAN than its usual form), fcc Ag and tetragonal In.", "Our list of phases has no other structure of this formula, so none was compared."], "structure": {"cell": {"a": 3.14, "c": 21.774}, "sites": [["Zr", "1a", 0, 0, 0], ["Zr", "2g", 0, 0, 0.2049], ["Zr", "2g", 0, 0, 0.4068], ["Ag", "1d", 0.5, 0.5, 0.5], ["In", "2h", 0.5, 0.5, 0.1022], ["In", "2h", 0.5, 0.5, 0.3061]], "relaxed_in": "r²SCAN", "before_relaxation": {"source": "a calculated one from the Alexandria database", "space_group": "P4/mmm", "cell": {"a": 3.146, "c": 21.932}, "sites": [["Zr", "1a", 0, 0, 0], ["Zr", "2g", 0, 0, 0.204], ["Zr", "2g", 0, 0, 0.4055], ["Ag", "1d", 0.5, 0.5, 0.5], ["In", "2h", 0.5, 0.5, 0.1019], ["In", "2h", 0.5, 0.5, 0.3051]]}}, "values": {"formation_energy_eV_per_atom": -0.352, "energy_above_hull_meV_per_atom": 20, "cohesive_energy_eV_per_atom": 4.44, "band_gap_eV": 0.0, "states_at_fermi_level_per_eV_per_atom": 0.57, "unenhanced_sommerfeld_coefficient_mJ_per_K2_per_mol_of_atoms": 1.34, "density_g_per_cm3": 7.91, "volume_Å3_per_atom": 21.47, "magnetic_order": "none", "dimensions_of_bonding": 3, "is_polar": false, "nearest_neighbours_Å": {"Zr–Ag": 3.01, "Zr–In": 3.12, "In–In": 3.14, "Zr–Zr": 3.14}, "neighbours": {"Zr1": "4 Zr at 3.14 Å and 8 In at 3.14 Å [cuboctahedron]", "Zr2": "8 In (4 at 3.13 and 4 at 3.15 Å) and 4 Zr at 3.14 Å [cuboctahedron]", "Zr3": "4 Ag at 3.01 Å, 4 In at 3.12 Å and 4 Zr at 3.14 Å [cuboctahedron]", "Ag": "8 Zr at 3.01 Å and 4 Ag at 3.14 Å [cuboctahedron]", "In1": "4 In at 3.14 Å and 8 Zr (4 at 3.14 and 4 at 3.15 Å) [cuboctahedron]", "In2": "8 Zr (4 at 3.12 and 4 at 3.13 Å) and 4 In at 3.14 Å [cuboctahedron]"}, "lowest_mixture_of_other_formulas": [{"formula": "ZrIn", "space_group": "P4/mmm", "share_of_atoms": 0.8, "formation_energy_eV_per_atom": -0.434, "structure_is_from": "the Materials Project"}, {"formula": "ZrAg", "space_group": "P4/nmm", "share_of_atoms": 0.2, "formation_energy_eV_per_atom": -0.123, "structure_is_from": "the Materials Project"}], "energy_above_that_mixture_meV_per_atom": 20}, "notes_on_the_results": {"notes": ["The relaxed crystal is itself among the listed phases, one from Alexandria.", "No lower state came from starting with parallel or opposed spins."]}, "run_times": {"relaxation_and_ground_state": ["The learned potential PET-MAD, first guess at the structure, which DFT may not use (10 atoms): 11 s on 4 vCPUs (AMD EPYC).", "r²SCAN single point, 12 runs: from 8 s (10 atoms, 144 k-points, light settings) to 71 s (10 atoms, 144 k-points, spin-polarised, light settings) on 4 vCPUs (AMD EPYC), summing to 4.3 min.", "r²SCAN single point, 2 runs (20 atoms, 81 k-points, spin-polarised, light settings): 10 to 11 s each on 16 vCPUs (AMD EPYC).", "r²SCAN relaxation, 2 runs (10 atoms): 9 s (196 k-points, 5 steps) and 11 s (484 k-points, 4 steps) on 16 vCPUs (AMD EPYC).", "r²SCAN single point with band energies (10 atoms, 200 k-points, bands at 120 k-points): 9 s on 16 vCPUs (AMD EPYC).", "Together these used 31 vCPU-minutes."]}}